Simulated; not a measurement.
{"formula": "Fe3Co", "space_group": "Immm", "property": "surface energy and work function", "of": {"face": "(1 0 1)", "termination": "half a plane of Fe, with Fe at 0.66 Å and Co at 1.34 Å beneath it as cut"}, "method": {"name": "r²SCAN on a slab", "program": "dft", "known_error": "In our r²SCAN tests on four faces of Fe and Ni, work functions were 0.25 to 1.0 eV too low, and Fe's mean surface energy matched measurement; other magnets' are untested."}, "notes": ["The slab was started in the crystal's magnetic order, and no other was tried at the face.", "The surface stress is rough: in our test on one face of a metal, it went from 0.8 to 1.9 N/m with the mesh and the thickness.", "The moments are sizes, for each element's outermost atoms, however deep those lie. Each is within a sphere whose radius is about 0.4 of its atom's shortest bond, so a change in that bond at the face changes the value by that alone.", "The cut leaves half of one plane on each side, and a face that ends in a whole plane can have very different values.", "The cut breaks 52.2 Fe–Fe (2.46 to 2.83 Å), 23.2 Fe–Co (2.44 to 2.46 Å) and 5.8 Co–Co (2.83 Å) bonds per nm², for the two new faces together.", "The slab is bare and stoichiometric. A learned potential (PET-OMat) chose its cut and starting positions, from which r²SCAN relaxed it. A reconstruction may have been missed, and no other thickness was tried.", "The remaining notes are on the crystal's structure and ground state.", "r²SCAN puts the magnetic metals Cr, Fe and Co too low in energy beside many of their compounds, so one that has been made can seem unstable, most of all where that element is among its competing phases.", "r²SCAN can give a metal moments that are too large, or that the real one lacks, and can choose the wrong order."], "structure": {"cell": {"a": 2.829, "b": 4.013, "c": 8.107}, "sites": [["Fe", "2a", 0, 0, 0], ["Fe", "4j", 0.5, 0, 0.2543], ["Co", "2c", 0.5, 0.5, 0]], "relaxed_in": "r²SCAN", "starting_structure": "a calculated one from the Alexandria database", "slab": {"atoms": 32, "thickness_A": 10.7, "surface_cell": {"a": 4.74, "b": 7.39, "gamma": 100.4}}}, "values": {"surface_energy_J_per_m2": 2.95, "work_function_eV": 3.97, "tensile_surface_stress_averaged_over_directions_N_per_m": 2.5, "outer_atoms_move_out_from_slab_middle_A": {"Fe": -0.13}, "moment_within_spheres_of_topmost_atoms_μB": {"Fe": 3.1, "Co": 1.98}, "their_moment_within_spheres_in_the_crystal_μB": {"Fe": 2.93, "Co": 1.93}}, "ground_state": {"method": "r²SCAN", "program": "dft", "energy_above_hull_meV_per_atom": 2, "magnetic_order": "ferromagnetic"}, "notes_on_the_results": {"notes": ["Another cut of this face gives 2.86 J/m², as the mean of its two sides.", "Another cut of this face gives 2.83 J/m², as the mean of its two sides."]}, "run_times": {"this_property": ["The learned potential PET-OMat, first guess at the structure, which DFT may not use (4 atoms): 11 s on 4 vCPUs (AMD EPYC).", "The learned potential PET-OMat, screening and relaxations of candidate slabs, 4 runs (at most 96 atoms): from 25 s (1 face) to 79 s (13 faces) on 16 vCPUs (AMD EPYC), summing to 2.6 min.", "r²SCAN relaxation in a fixed cell, 6 runs (spin-polarised, cell with vacuum): from 35 s (12 atoms, 117 k-points, 4 steps) to 2.1 min (32 atoms, 40 k-points, 5 steps) on 16 vCPUs (AMD EPYC), summing to 5.8 min.", "r²SCAN single point, 11 runs (spin-polarised): from 23 s (4 atoms, 4,900 k-points) to 2.4 min (32 atoms, 96 k-points, cell with vacuum) on 16 vCPUs (AMD EPYC), summing to 11 min.", "Together these used 5.1 vCPU-hours.", "These runs were for 6 cuts of its faces together."]}}